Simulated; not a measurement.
{"formula": "Na", "space_group": "Im-3m", "property": "surface energy and work function", "of": {"face": "(1 1 0)", "termination": "Na, with Na at 2.99 Å beneath it as cut"}, "method": {"name": "r²SCAN on a slab", "program": "dft", "known_error": "In our r²SCAN tests, work functions were 0.2 eV too low on average and up to 0.7 (37 faces of 16 crystals), and five elements' mean surface energies within 21% of measurement; compounds' are untested."}, "notes": ["The surface stress is rough: in our test on one face of a metal, it went from 0.8 to 1.9 N/m with the mesh and the thickness.", "The cut breaks 15.9 Na–Na (3.66 Å) bonds per nm², for the two new faces together.", "The slab is bare and stoichiometric. A learned potential (PET-OMat) chose its cut and starting positions, from which r²SCAN relaxed it. A reconstruction may have been missed, and no other thickness was tried."], "caution": "Some of these results are doubtful; see the notes after them.", "structure": {"cell": {"a": 4.224}, "sites": [["Na", "2a", 0, 0, 0]], "relaxed_in": "r²SCAN", "starting_structure": "a measured one from the Crystallography Open Database", "slab": {"atoms": 5, "thickness_A": 14.9, "surface_cell": {"a": 3.66, "b": 3.66, "gamma": 109.5}}}, "values": {"surface_energy_J_per_m2": 0.23, "work_function_eV": 2.85, "tensile_surface_stress_averaged_over_directions_N_per_m": 0.1, "outer_atoms_move_out_from_slab_middle_A": {"Na": -0.03}}, "measured": ["The measured work function is 2.75 eV, on a polycrystal (quoted by Sheekhoon et al., arXiv:2602.15426, 2026).", "The measured mean surface energy is 0.234 J/m², estimated from the liquid's surface energy at the melting point (quoted by Seymour et al., ChemSusChem, 2023).", "A measured value depends on the face, and on how clean and flat the surface was.", "Measured on Na (Im-3m): mean surface energy 0.28 J/m².", "Measured on Na (Im-3m): work function 2.75 eV (very pure sample).", "Measured on Na (Im-3m): work function 2.8 eV (approximate)."], "ground_state": {"method": "r²SCAN", "program": "dft", "energy_above_hull_meV_per_atom": 0, "magnetic_order": "none"}, "notes_on_the_results": {"notes": ["The atoms of so soft a crystal can stay where the learned potential left them, with forces under the limit, so the outer atoms' moves are unsure."]}, "run_times": {"this_property": ["The learned potential PET-OMat, first guess at the structure, which DFT may not use (1 atom): 8 s on 4 vCPUs (AMD EPYC).", "The learned potential PET-OMat, screening and relaxations of candidate slabs, 3 runs (at most 112 atoms): from 21 s (1 face) to 44 s (7 faces) on 16 vCPUs (AMD EPYC), summing to 87 s.", "r²SCAN relaxation in a fixed cell, 2 runs (cell with vacuum, 2 steps): 11 s (5 atoms, 100 k-points) and 16 s (7 atoms, 81 k-points) on 4 vCPUs (AMD EPYC).", "r²SCAN relaxation in a fixed cell, 3 runs (cell with vacuum): from 11 s (14 atoms, 45 k-points, 2 steps) to 41 s (18 atoms, 40 k-points, 5 steps) on 16 vCPUs (AMD EPYC), summing to 63 s.", "r²SCAN single point, 6 runs: from 14 s (1 atom, 4,950 k-points) to 49 s (1 atom, 5,700 k-points) on 4 vCPUs (AMD EPYC), summing to 2.8 min.", "r²SCAN single point, 4 runs: from 12 s (9 atoms, 150 k-points, cell with vacuum) to 27 s (18 atoms, 75 k-points, cell with vacuum) on 16 vCPUs (AMD EPYC), summing to 76 s.", "Together these used 74 vCPU-minutes.", "These runs were for 5 cuts of its faces together."]}}